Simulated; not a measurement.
{"step": "TiCl* → Ti* + Cl*", "face": "TiSi(210)", "about": "Part of a network of reactions for the thermal atomic layer deposition of TiSi on itself. The slab was cut from the crystal at rev-vdW-DF2's lattice (a = 6.520, b = 3.632, c = 4.994 Å), and is 8.2 Å thick, with its lowest 56% of atoms held and Si outermost. In rev-vdW-DF2 it had the lowest surface energy of 38 endings of 9 low-index faces that aren't polar, each in its smallest cell, at chemical potentials midway between those of the film's equilibria with its two neighbouring solids. In rev-vdW-DF2's tests of this slab with Cl, CO and an adatom, a finer k-mesh than the energies' moved an energy of adsorption by up to 0.005 eV (0.3%), a wider cell (where the site was the same) by 0.006 eV (0.4%), and more held layers by 0.03 eV (1.6%), where the percentages are of those energies' mean size.", "method": "Plane-wave PAW DFT in our DFT code. rev-vdW-DF2 made the structures and vibrations, from starts that learned potentials proposed, and r²SCAN+rVV10, optB88-vdW and RPBE are single points on those structures. optB88-vdW is close kin to rev-vdW-DF2, so their agreement shows little, and RPBE has no dispersion, so it binds large fragments too weakly. A star marks what is adsorbed. Each fragment is alone in its cell on a clean face, where a film that grows is crowded and rough. Energies are electronic, with no zero-point energy unless they say so. The slab is Ti32Si32, with its lowest 36 atoms held, in a cell of 0.97 nm² by 25 Å, with a dipole correction. Its k-mesh is 2×2 shifted for structures and 3×3 shifted for energies, which are extrapolated from a Gaussian smearing of 0.2 eV. Each energy had a search for lower electronic states. rev-vdW-DF2's also tested for a magnet, and the other methods have spin only where it found one. Wavenumbers are with the slab held still, so by the reduced mass the stretch of a bond to one of its atoms is too low, by up to about half where that atom is much the lighter. Reactants and products are each at their lowest found, and apart, from runs that aren't among those timed here. Atoms count as bonded within 1.22 times the sum of their covalent radii plus 0.1 Å, and hollows of different stacking aren't told apart.", "search": "The learned potential PET-MAD began 18 scans and 40 guesses with the bonds half made, and refined the lowest, which it also tried at 24 other places. Another learned potential climbed from 32 copies of the lowest tops. DFT tried 4 of the lowest paths, and a lower one may exist. Moves between sites and conformers are taken to be faster than the step. One calculator jumped between all these structures, which is the likely cause of any warning on its trajectory's energy.", "known_errors": ["Against 15 barriers of small molecules on Ru, Rh, Ir and NiAl, derived from measurements (three are those of functionals that match molecular beams, one of them RPBE), the mean absolute error was 0.41 eV (46% of the mean size) in rev-vdW-DF2, 0.50 (55%) in r²SCAN+rVV10, 0.35 (39%) in optB88-vdW and 0.16 (18%) in RPBE. On average rev-vdW-DF2 put the 7 from the gas 0.56 eV (77%) too low, the 5 splittings on the surface 0.29 eV (31%) too low and the 3 recombinations 0.28 eV (22%) too high. In rev-vdW-DF2, 29 differences between them of over 0.2 eV (0.87 on average) were 58% off, and 86% had the right sign. So rev-vdW-DF2 missed our pass mark (0.2 eV and 25%, with differences under 50% off and 85% right in sign). RPBE met it. Trends between faces are barely tested. No measured case had a halogen, a precursor or a large ligand, or was on Mo or a silicide.", "In all 26 whole reactions that were checked against tabulated enthalpies (of metal halides, carbonyls and RuO₄), all four methods put the way from the gaseous precursor to the film too far uphill, by a mean 1.6 to 1.9 eV a molecule (47% to 57% of the mean size). Their spread doesn't show this error, and how it's shared among the steps is unknown.", "A random 162 steps were searched again on PET-MAD alone, about three times as hard and from another seed. In rev-vdW-DF2 its top was over 0.1 eV lower (about 14% of a typical barrier) in 24, and that much higher in 11. Only 10 of the lower ones were converged saddles that lead to the products, and those were at most 0.5 eV lower.", "As a test of the program alone, VASP made r²SCAN+rVV10 single points on the same structures for 1099 steps of smaller fragments without spin. Its barriers differed from our DFT code's by a mean 0.004 eV (0.6% of their mean size), and by at most 0.03."], "outcome": "The top is a saddle that was converged on DFT's forces, with a negative curvature along its mode. DFT relaxations from its two sides gave the structures before and after it. Those could stop at 0.05 eV/Å, so either may be a shelf and no true minimum.", "top_above_the_reactants_eV": {"rev-vdW-DF2": 0.94, "r²SCAN+rVV10": 1.01, "optB88-vdW": 0.91, "RPBE": 0.94, "range": "0.10 eV, 11% of their mean size (0.10 eV without RPBE)"}, "reaction_energy_eV": {"rev-vdW-DF2": 1.06, "r²SCAN+rVV10": 1.16, "optB88-vdW": 1.04, "RPBE": 1.05, "range": "0.12 eV, 11% of their mean size (0.12 eV without RPBE)", "signs": "agree"}, "rates": {"about": "By transition-state theory, at kT/h over the highest in free energy of the top and the two sides, with no tunnelling, diffusion or count of equivalent paths. Where two fragments meet, a constant is per site, and is to be multiplied by both coverages. The adsorbate's atoms vibrate harmonically on a rigid slab, with imaginary modes and those under 50 cm⁻¹ raised to that, which understates the entropy of what is loosely bound.", "°C": [200, 300, 400], "forward": {"rev-vdW-DF2_zero_point_change_to_the_top_eV": -0.01, "rev-vdW-DF2_prefactor_over_the_top_at_300_°C_per_s": "4.7e+12", "log10_rate_constant_per_s": {"rev-vdW-DF2": [2.1, 4.1, 5.6], "r²SCAN+rVV10": [1.0, 3.2, 4.8], "optB88-vdW": [2.3, 4.3, 5.7], "RPBE": [2.1, 4.2, 5.6], "range": [1.3, 1.1, 0.9], "range_without_RPBE": [1.3, 1.1, 0.9]}}, "backward": "In every method its free energy only falls, so it's at the theory's ceiling of kT/h, about 1e13 per s."}, "in_rev-vdW-DF2": {"apart": {"TiCl*": "Ti to 2 Si and 3 Ti; Cl to 1 Ti", "Ti*": "Ti to 3 Si and 2 Ti", "Cl*": "Cl to 1 Ti"}, "along_the_path": {"before": {"eV_against_the_top_on_the_structures_mesh": -0.78, "parting_Ti1–Cl2_Å": 2.35, "bonded": "Ti to 3 Si and 2 Ti; Cl to 1 Ti"}, "top": {"eV_against_the_top_on_the_structures_mesh": 0.0, "parting_Ti1–Cl2_Å": 3.73, "bonded": "Ti to 2 Si and 2 Ti; Cl to 1 Ti"}, "after": {"eV_against_the_top_on_the_structures_mesh": -0.02, "parting_Ti1–Cl2_Å": 4.25, "bonded": "Ti to 2 Si and 2 Ti; Cl to 1 Ti"}}, "at_the_top": {"bonds_to_the_slab_Å": {"Ti1–Ti(s)": [2.48, 2.74], "Ti1–Si(s)": [2.64, 2.65], "Cl2–Ti(s)": [2.31]}, "bader_charge_e": 0.1, "bader_charges_e": {"Ti1": 0.74, "Cl2": -0.65}, "work_function_eV": {"clean": 4.59, "with_it": 4.39}, "d_band_centre_of_the_bonded_atoms_when_clean_eV": 1.03, "moment_of_the_cell_μB": 1.71, "largest_move_of_a_slab_atom_Å": 0.34, "wavenumbers_cm-1": "21 65 75 122 225 264", "structure_Å": "Ti1 0.00 0.00 1.27; Cl2 3.34 1.39 2.19; Si(s) -1.72 -0.10 -0.74; Ti(s) 0.58 1.07 -0.90; Ti(s) -0.03 -2.12 -0.46; Si(s) 2.11 -0.89 -0.04; Ti(s) 3.72 1.26 -0.08"}}, "notes": ["In rev-vdW-DF2, r²SCAN+rVV10, optB88-vdW, RPBE the top lies below the reactants or the products, so the barrier is only the rise to the higher of those."], "doubts": ["Some of these results are doubtful; see the notes after them."], "notes_on_the_results": {"doubts": ["On a rigid slab the saddle has no imaginary mode, so its lowest one is left out of the rates."]}, "run_times": ["a search for a fragment's poses with the learned potential PET-MAD (66 atoms): 82 s on 16 vCPUs (Intel Xeon).", "a search for a step's saddles with the learned potential PET-MAD (66 atoms): 758 s on 16 vCPUs (Intel Xeon).", "rev-vdW-DF2 search for a saddle and its ends in our DFT code, with the learned potential PET-MAD choosing the steps, 2 runs (66 atoms): 614 to 717 s each on 16 vCPUs (AMD EPYC).", "rev-vdW-DF2 relaxation of a slab in our DFT code (64 atoms): 52 s on 16 vCPUs (Intel Xeon).", "rev-vdW-DF2 single point on a slab in our DFT code, with a search for lower electronic states, 3 runs (64 to 66 atoms): 60 to 277 s each on 16 vCPUs (AMD EPYC, Intel Xeon).", "r²SCAN+rVV10 single point on a slab in our DFT code, with a search for lower electronic states, 2 runs (64 to 66 atoms): 254 to 346 s each on 16 vCPUs (AMD EPYC, Intel Xeon).", "optB88-vdW single point on a slab in our DFT code, with a search for lower electronic states, 2 runs (64 to 66 atoms): 72 to 306 s each on 16 vCPUs (AMD EPYC, Intel Xeon).", "RPBE single point on a slab in our DFT code, with a search for lower electronic states, 2 runs (64 to 66 atoms): 32 to 142 s each on 16 vCPUs (AMD EPYC, Intel Xeon).", "searches for saddles and their ends with a learned potential, and not DFT (66 atoms): 19 s on one shared H100.", "rev-vdW-DF2 force constants of an adsorbate by finite differences in our DFT code (66 atoms): 343 s on 16 vCPUs (Intel Xeon)."]}